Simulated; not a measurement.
{"formula": "Cs2LiInCl6", "space_group": "R-3m", "property": "band gap", "method": {"name": "HSE06, without phonons or spin–orbit coupling, but for the values that name the coupling", "program": "dft", "known_error": "In our tests on ten ionic halides to which it gave 4 to 6 eV, HSE06 was 1.1 to 2.6 eV narrower than the measured band gap."}, "caution": "The crystal's structure or ground state is in some doubt; see the notes after the results.", "structure": {"cell": {"a": 7.253, "c": 35.947}, "sites": [["Cs", "6c", 0, 0, 0.1261], ["Cs", "6c", 0, 0, 0.2901], ["Li", "6c", 0, 0, 0.4119], ["In", "3a", 0, 0, 0], ["In", "3b", 0, 0, 0.5], ["Cl", "18h", 0.1604, 0.8396, 0.4579], ["Cl", "18h", 0.1639, 0.8361, 0.0405]], "relaxed_in": "r²SCAN+rVV10", "starting_structure": "a measured one from the Crystallography Open Database"}, "values": {"band_gap_eV": 4.83, "gap_type": "direct", "valence_top_at": "Γ", "conduction_bottom_at": "Γ", "least_direct_gap_eV": 4.83, "band_gap_with_spin_orbit_eV": 4.83}, "ground_state": {"method": "r²SCAN+rVV10", "program": "dft", "energy_above_hull_meV_per_atom": 0, "band_gap_eV": 4.0, "magnetic_order": "none"}, "notes_on_the_results": {"notes": ["Spin–orbit coupling doesn't change the gap in r²SCAN on this structure, and so is taken not to change HSE06's.", "The remaining notes are on the crystal's structure and ground state.", "Learned potentials relaxed some other structures of this formula and put them higher, and DFT didn't calculate them, so one may still be lower."]}, "run_times": {"this_property": ["HSE06 single point with band energies (20 atoms, 16 k-points, bands at 2 k-points): 28 s on 16 vCPUs (AMD EPYC).", "r²SCAN single point, 2 runs (20 atoms): 12 s (25 k-points) and 21 s (108 k-points) on 4 vCPUs (AMD EPYC).", "r²SCAN single point with band energies (20 atoms, 25 k-points, bands at 26 k-points): 9 s on 16 vCPUs (AMD EPYC).", "r²SCAN single point with band energies (20 atoms, 25 k-points, bands at 3 k-points): 9 s on 4 vCPUs (AMD EPYC).", "r²SCAN+SOC single point with band energies (20 atoms, 25 k-points, with a search for the band edges over many further k-points): 17 s on 16 vCPUs (AMD EPYC).", "Together these used 17 vCPU-minutes.", "Of these, the runs added for a study of the band edges with spin–orbit coupling (methods run: r²SCAN, r²SCAN+SOC) used 9.7 vCPU-minutes.", "A calculation may also rest on runs that weren't added for it."]}}